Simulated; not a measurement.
{"formula": "TaPt3", "space_group": "P2_1/m", "property": "relaxed structure and ground state", "method": {"name": "vdW-DF3-opt2", "program": "VASP 6.6.1", "in_general": "The crystal is relaxed with density functional theory in VASP, a plane-wave PAW code, using vdW-DF3-opt2, a nonlocal van der Waals functional, with spin. DFT starts from a learned potential's guess (PET-MAD or PET-OMat) where that lies near the starting structure, and from the starting structure too where the guess goes far. A few collinear magnetic orders are tried wherever a moment survives, and the relaxation keeps the starting symmetry unless such an order lowers it. All this is at 0 K, for perfectly ordered crystals, without zero-point energy, spin–orbit coupling or a Hubbard U. VASP gives the energies, forces and stresses, and our own optimiser moves the atoms and the cell, with the stress corrected for the finite cutoff."}, "values": {"volume_Å3_per_atom": 15.64, "density_g_per_cm3": 20.33, "formation_energy_eV_per_atom": -0.731, "band_gap_eV": 0.0, "magnetic_order": "none"}, "structure": {"cell": {"a": 4.899, "b": 5.569, "c": 9.334, "beta": 100.62}, "sites": [["Ta", "2e", 0.1213, 0.25, 0.3774], ["Ta", "2e", 0.2878, 0.25, 0.8728], ["Pt", "2e", 0.7075, 0.25, 0.1281], ["Pt", "2e", 0.892, 0.25, 0.6242], ["Pt", "4f", 0.2084, 0.0013, 0.1229], ["Pt", "4f", 0.38, -0.0012, 0.6257]], "relaxed_in": "vdW-DF3-opt2", "starting_structure": "a measured one from the Crystallography Open Database", "before_relaxation": {"space_group": "P2_1/m", "cell": {"a": 4.869, "b": 5.537, "c": 9.267, "beta": 100.59}, "sites": [["Ta", "2e", 0.125, 0.25, 0.375], ["Ta", "2e", 0.2917, 0.25, 0.875], ["Pt", "2e", 0.7083, 0.25, 0.125], ["Pt", "2e", 0.875, 0.25, 0.625], ["Pt", "4f", 0.2083, 0, 0.125], ["Pt", "4f", 0.375, 0, 0.625]]}}, "measured": ["Measured at an unlisted temperature: a = 4.869 Å, b = 5.537 Å, c = 9.267 Å and β = 100.59° (Transactions of the Metallurgical Society of AIME 233, 855, 1965; COD 1523695). The relaxed volume is 1.9% larger. In the measured cell, the relaxed fractional coordinates put every atom within 0.09 Å of its measured place."], "notes_on_the_results": {"notes": ["Relaxed TaPt₃: space group P2_1/m, 16 atoms in the primitive cell, 15.64 Å³ per atom, 20.33 g/cm³", "Neighbours: Ta1 has 12 Pt at 2.74 to 2.85 Å [anticuboctahedron]. Ta2 has 12 Pt at 2.74 to 2.85 Å [cuboctahedron]. Pt1 has 8 Pt at 2.78 to 2.83 Å and 4 Ta (2 at 2.78, 1 at 2.79 and 1 at 2.85 Å) [cuboctahedron]. Pt2 has 4 Ta (2 at 2.74 and 2 at 2.79 Å) and 8 Pt at 2.77 to 2.87 Å [anticuboctahedron]. Pt3 has 8 Pt at 2.77 to 2.86 Å and 4 Ta at 2.80 to 2.85 Å [cuboctahedron]. Pt4 has 8 Pt at 2.77 to 2.87 Å and 4 Ta (2 at 2.80, 1 at 2.81 and 1 at 2.82 Å) [anticuboctahedron]. The shortest Ta–Ta distance is 3.93 Å.", "Formation energy: −0.731 eV per atom, from bcc Ta (space group Im-3m) and fcc Pt (space group Fm-3m).", "Magnetism: no moments. No lower state came from starting with parallel spins.", "Band gap (vdW-DF3-opt2): none, so it is a metal. The density of states at the Fermi level, averaged over about 0.1 eV, is 0.36 per eV per atom."]}, "run_times": {"this_calculation": ["The learned potential PET-MAD, first guess at the structure, which DFT may not use (16 atoms): 11 s on 4 vCPUs (AMD EPYC).", "VASP, vdW-DF3-opt2 single point, 4 runs (16 atoms): from 88 s (108 k-points, light settings) to 3.0 min (192 k-points) on 32 vCPUs, summing to 9.7 min.", "The learned potential PET-OMat, finite-difference Hessian to precondition DFT's relaxation (16 atoms): 10 s on 4 vCPUs (Intel Xeon).", "VASP, vdW-DF3-opt2 relaxation (16 atoms, 90 k-points, 4 steps): 8.0 min on 32 vCPUs (AMD EPYC).", "VASP, vdW-DF3-opt2 single point with band energies (16 atoms, 192 k-points, bands at 168 k-points): 5.6 min on 32 vCPUs (AMD EPYC).", "Together these used 12 vCPU-hours."]}}